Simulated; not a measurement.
{"formula": "Cs2Zn(CO3)2", "space_group": "R-3m", "property": "spin–orbit splittings at the band edges", "method": {"name": "r²SCAN with spin–orbit coupling", "program": "dft", "known_error": "In our tests on 11 semiconductors with no atom heavier than tellurium, r²SCAN's split-off energies were typically 5% under the measured ones (in Carrier and Wei, arXiv:cond-mat/0403409), while its gaps are usually too narrow, and its spin splittings have had only one test against measurement (Sakano et al., arXiv:1205.3005)."}, "notes": ["The bands, and so the gap, were made self-consistent with spin–orbit coupling, with no atom moved.", "The crystal has an inversion, which with time reversal keeps every level twofold, so no band's spins are split.", "The remaining notes are on the crystal's structure and ground state.", "The gap in r²SCAN+rVV10 is typically 20 to 30% too narrow, by our tests."], "caution": "The crystal's structure or ground state is in some doubt; see the notes after the results.", "structure": {"cell": {"a": 5.273, "c": 20.333}, "sites": [["Cs", "6c", 0, 0, 0.2138], ["Zn", "3a", 0, 0, 0], ["C", "6c", 0, 0, 0.39], ["O", "18h", 0.1415, 0.8585, 0.6079]], "relaxed_in": "r²SCAN+rVV10", "starting_structure": "a calculated one from the Alexandria database"}, "values": {"r²SCAN_gap_without_the_coupling_eV": 3.89, "r²SCAN_gap_with_the_coupling_eV": 3.89, "valence_top_at": "Γ", "conduction_bottom_at": "Γ", "valence_spin_splitting_meV": 0, "valence_spin_splitting_coefficient_α_eV_Å": 0, "conduction_spin_splitting_meV": 0, "conduction_spin_splitting_coefficient_α_eV_Å": 0}, "ground_state": {"method": "r²SCAN+rVV10", "program": "dft", "energy_above_hull_meV_per_atom": 75, "magnetic_order": "none"}, "notes_on_the_results": {"notes": ["Without the coupling, neither edge is a threefold level that lies clear of the other bands, so no split-off energy is given.", "The remaining notes are on the crystal's structure and ground state.", "The crystal's strongest bonds, judged by their lengths, formed layers before its relaxation, and now form a three-dimensional network."]}, "run_times": {"this_property": ["r²SCAN single point, 2 runs (11 atoms): 7 s (108 k-points) and 10 s (245 k-points) on 4 vCPUs (Intel Xeon).", "r²SCAN single point with band energies, 2 runs (11 atoms, 108 k-points): 6 s (bands at 3 k-points) and 11 s (bands at 50 k-points) on 4 vCPUs (Intel Xeon).", "r²SCAN+SOC single point with band energies (11 atoms, 108 k-points, with a search for the band edges over many further k-points): 7 s on 16 vCPUs (Intel Xeon).", "Together these used 4.1 vCPU-minutes."]}}